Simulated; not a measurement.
{"molecule": "PtS", "what": "How platinum monosulfide ionises, takes up an electron and breaks into ions, in the gas", "formula": "PtS", "about": "Each species is calculated as one molecule in vacuum, in its lowest form found. Molecules are chosen to fill series, and some have never been made.", "series": ["The ions of MS, in the gas", "Ions by the loss of S from MS, in the gas"], "method": {"program": "PySCF 2.15.1, with density fitting. Our own code converges most of its orbitals, by direct minimisation, moves the atoms, and does some of its sums in a faster order.", "structures": "Relaxed in ωB97X-D3(BJ) and def2-TZVP (def2-SVP on C and H past 12 atoms), with core potentials beyond Kr, and with diffuse s and p functions for an anion. Differences of its forces gave the harmonic vibrations. Hirshfeld's charges and spins rest on spherical, spin-restricted Hartree–Fock atoms in their ground configurations, with fractional fillings.", "search": "A neutral's shapes, conformers and spins were searched with the learned potential OrbMol-v2, and then with DFT. Each ion was relaxed in its likely spins, first in def2-SVP, from the neutral's structure, from forms that the potential proposed and, with up to 8 atoms, from stretched and bent ones. It's the lowest form that any start reached, even if its bonds changed. Other isomers weren't searched for, and may lie lower.", "energies": "Differences of single points on those structures, with all electrons and scalar relativity (X2C), in x2c-TZVPPall with diffuse s, p and d functions (on H, x2c-TZVPall with a diffuse s). Each electronic state is the lowest found in ωB97X-D3(BJ), and the other methods start from it. Open shells are unrestricted, and so is a singlet where that was found to lower it. The main method is ωB97M-V, whose VV10 term is added after convergence, and B2GP-PLYP is a double hybrid. Each species has the spin that is lowest in ωB97M-V, unless all three other functionals put another lower. PBE0, and r²SCAN more so, tend to spread a hole or an extra electron too widely, which makes such ions too stable. An anion counts only if it holds its electron, in ωB97M-V and at its own structure, since the energy of one that doesn't depends on the basis.", "CCSD(T)": "On BHandHLYP's determinant of the same state, in x2c-QZVPPall with diffuse s to f functions (on H, x2c-TZVPPall with diffuse s and p). The empty orbitals are cut to the natural ones with fillings over about 10⁻⁴, and MP2 adds the rest. The valence is correlated, with the outer core of groups 1 to 12 and the filled d shell of groups 13 and 14. It isn't extrapolated to a complete basis.", "shared_terms": "Every method's value includes the same spin–orbit shift, from two-component X2C with Boettger's screening, in a split-valence basis, with 30% exact and 70% non-collinear Slater exchange, whose spin part is scaled where a transition metal's spin would otherwise change. In tests that scaling itself lowered a state by up to 0.14 eV (2% of an ionisation energy), and which states had it isn't recorded. The shift can also miss much of a degenerate level's lowering, which matters most in small radicals of heavy metals. Adiabatic values and thresholds are for 0 K, with the same unscaled zero-point energies. Vertical ones have none. An affinity is positive where the anion lies below the neutral."}, "checks_against_measurements": ["On 24 measured vertical ionisation energies of transition metals' compounds (d⁰ and d¹⁰ halides and oxides, metallocenes and two carbonyls), ωB97M-V is off by a mean of 0.22 eV (2.3%), which passes the limit of 5% that was set beforehand, as do its trends. It had no case like this one, so this counts as unchecked.", "On 23 measured adiabatic ionisation energies of transition metals' compounds (small oxides, carbonyls, Cp compounds and three monofluorides), ωB97M-V is off by a mean of 0.22 eV (2.9%), which passes the limit of 5% that was set beforehand, as do its trends. It had no case like this one, so this counts as unchecked.", "On 36 measured adiabatic electron affinities of transition metals' compounds (mostly oxides and carbonyls, with only two halides), ωB97M-V is off by a mean of 0.20 eV (9.8%), which passes the limit of 12% that was set beforehand, as do its trends. It had no case like this one, so this counts as unchecked.", "On 14 measured vertical detachment energies (two thirds of them of metal halides' closed-shell anions), ωB97M-V is off by a mean of 0.13 eV (2.7%), but that is too few to judge. It gave no value for 1 more. Its mean signed error is -2.0%, and its largest is 0.22 eV. Its differences between related molecules are 17% off, and 5 of the 5 that are clearly not zero have the right sign. The other methods' mean errors are PBE0-D3(BJ) 11.1% on 14, r²SCAN-D4 15.0% on 14, B2GP-PLYP-D3(BJ) 5.4% on 14, CCSD(T) 1.2% on 14.", "On 16 measured thresholds of dissociative ionisation (of halomethanes, three hydrides and three carbonyls), ωB97M-V is off by a mean of 0.25 eV (2.1%), which passes the limit of 3% that was set beforehand, as do its trends. It had no case like this one, so this counts as unchecked.", "Vertical affinities and the other thresholds have no check of their own."], "check_of_the_search": "120 of these molecules, of up to 25 atoms, were drawn at random and calculated again from other starts, with twice the search. Of 63 main-group ones, 59 kept their ionisation energies and adiabatic affinity within 0.05 eV (about 0.5% of an ionisation energy), and in 1 a value changed by over 0.2 eV or only one search found the ion. Of 57 with a transition metal, 54 kept their ionisation energies and adiabatic affinity within 0.05 eV (about 0.5% of an ionisation energy), and in none a value changed by over 0.2 eV or only one search found the ion.", "check_in_a_second_code": "Psi4 1.11 repeated ωB97M-V's single points for 56 small molecules drawn at random, from its own first guess and with no search for the electronic state. Of 99 adiabatic ionisation energies and affinities, 88 agree within 0.02 eV (about 0.2% of an ionisation energy, or 1% of an affinity), and 9 differ by over 0.1 eV. In 8 of those Psi4's total energies are the higher, as they would be if it stopped in a higher state. The median difference is 0.3 meV. ", "doubts": ["Some of these results are doubtful; see the notes after them."], "ionisation": {"vertical_ionisation_energy": {"eV": {"ωB97M-V": 9.04, "PBE0-D3(BJ)": 9.21, "r²SCAN-D4": 9.45, "B2GP-PLYP-D3(BJ)": 9.4, "CCSD(T)": 9.33}, "agreement": "They agree on its sign, and span 0.41 eV (5% of ωB97M-V's).", "of_which_eV": {"spin–orbit": -0.01}}, "adiabatic_ionisation_energy": {"eV": {"ωB97M-V": 9.04, "PBE0-D3(BJ)": 9.21, "r²SCAN-D4": 9.45, "B2GP-PLYP-D3(BJ)": 9.42, "CCSD(T)": 9.33}, "agreement": "They agree on its sign, and span 0.41 eV (5% of ωB97M-V's).", "of_which_eV": {"zero-point": 0.0, "spin–orbit": 0.0}}, "the_ion's_relaxation_from_the_neutral's_structure_in_ωB97M-V_eV": -0.01, "the_orbital_that_is_emptied_in_ωB97M-V": {"percent_on": {"Pt 5d": 43, "Pt 6s": 38, "S 3p": 18}, "rms_radius_Å": 1.5, "without_that_electron_it_is_a": "quartet"}}, "attachment": {"vertical_electron_affinity": {"eV": {"ωB97M-V": 2.1, "PBE0-D3(BJ)": 2.06, "r²SCAN-D4": 2.06, "B2GP-PLYP-D3(BJ)": 2.09, "CCSD(T)": 2.16}, "agreement": "They agree on its sign, and span 0.10 eV (5% of ωB97M-V's).", "of_which_eV": {"spin–orbit": 0.17}}, "adiabatic_electron_affinity": {"eV": {"ωB97M-V": 2.13, "PBE0-D3(BJ)": 2.08, "r²SCAN-D4": 2.08, "B2GP-PLYP-D3(BJ)": 2.12, "CCSD(T)": 2.19}, "agreement": "They agree on its sign, and span 0.11 eV (5% of ωB97M-V's).", "of_which_eV": {"zero-point": 0.0, "spin–orbit": 0.16}}, "anion's_vertical_detachment_energy": {"eV": {"ωB97M-V": 2.18, "PBE0-D3(BJ)": 2.14, "r²SCAN-D4": 2.13, "B2GP-PLYP-D3(BJ)": 2.17, "CCSD(T)": 2.23}, "agreement": "They agree on its sign, and span 0.10 eV (5% of ωB97M-V's).", "of_which_eV": {"spin–orbit": 0.16}}, "the_ion's_relaxation_from_the_neutral's_structure_in_ωB97M-V_eV": -0.03, "the_extra_electron's_orbital_in_the_relaxed_anion_in_ωB97M-V": {"percent_on": {"S 3p": 59, "Pt 5d": 37, "beyond the free atoms' filled and partly filled shells": 4}, "rms_radius_Å": 1.8, "without_that_electron_it_is_a": "triplet"}}, "breaking": {"a_threshold_is": "The least energy that an electron has to bring, for two parts at rest in their lowest forms. An ion can appear later than that, since no barrier or rate of breaking is calculated, and attachment happens only at the molecule's resonances, which aren't calculated either. A negative threshold means that the step gives out energy. To break a bond into neutrals or an ion pair, an electron usually has to excite the molecule first, which can take several eV more than the energy given. Only the breaks that are listed were calculated, and another, such as one within a ligand or the loss of H2 or HX, may need less.", "breaks": [{"parts": [{"species": "Pt", "name": "platinum atom", "spins": {"Pt": "triplet", "Pt⁺": "doublet", "Pt⁻": "doublet"}, "in_ωB97M-V_eV": {"adiabatic ionisation energy": 8.66, "adiabatic electron affinity": 1.74}}, {"species": "S", "name": "sulfur atom", "spins": {"S": "triplet", "S⁺": "quartet", "S⁻": "doublet"}, "in_ωB97M-V_eV": {"adiabatic ionisation energy": 10.38, "adiabatic electron affinity": 2.13}}], "thresholds": [{"bond dissociation energy at 0 K": "PtS → Pt + S", "eV": {"ωB97M-V": 3.7, "PBE0-D3(BJ)": 4.02, "r²SCAN-D4": 4.5, "B2GP-PLYP-D3(BJ)": 4.12, "CCSD(T)": 4.0}, "agreement": "They agree on its sign, and span 0.80 eV (22% of ωB97M-V's).", "of_which_eV": {"zero-point": -0.03, "spin–orbit": -0.22}}, {"dissociative ionisation": "e⁻ + PtS → Pt⁺ + S + 2 e⁻", "eV": {"ωB97M-V": 12.37, "PBE0-D3(BJ)": 13.01, "r²SCAN-D4": 13.69, "B2GP-PLYP-D3(BJ)": 13.04, "CCSD(T)": 12.86}, "agreement": "They agree on its sign, and span 1.32 eV (11% of ωB97M-V's).", "of_which_eV": {"zero-point": -0.03, "spin–orbit": -0.32}, "dissociation_energy_of_PtS⁺_into_these_in_ωB97M-V_eV": 3.33}, {"dissociative ionisation": "e⁻ + PtS → Pt + S⁺ + 2 e⁻", "eV": {"ωB97M-V": 14.08, "PBE0-D3(BJ)": 14.42, "r²SCAN-D4": 14.87, "B2GP-PLYP-D3(BJ)": 14.38, "CCSD(T)": 14.25}, "agreement": "They agree on its sign, and span 0.79 eV (6% of ωB97M-V's).", "of_which_eV": {"zero-point": -0.03, "spin–orbit": -0.21}, "dissociation_energy_of_PtS⁺_into_these_in_ωB97M-V_eV": 5.05}, {"dissociative attachment": "e⁻ + PtS → Pt⁻ + S", "eV": {"ωB97M-V": 1.96, "PBE0-D3(BJ)": 2.12, "r²SCAN-D4": 2.42, "B2GP-PLYP-D3(BJ)": 2.15, "CCSD(T)": 1.87}, "agreement": "They agree on its sign, and span 0.55 eV (28% of ωB97M-V's).", "of_which_eV": {"zero-point": -0.03, "spin–orbit": -0.26}, "dissociation_energy_of_PtS⁻_into_these_in_ωB97M-V_eV": 4.09}, {"dissociative attachment": "e⁻ + PtS → Pt + S⁻", "eV": {"ωB97M-V": 1.57, "PBE0-D3(BJ)": 1.95, "r²SCAN-D4": 2.37, "B2GP-PLYP-D3(BJ)": 2.12, "CCSD(T)": 1.97}, "agreement": "They agree on its sign, and span 0.80 eV (51% of ωB97M-V's).", "of_which_eV": {"zero-point": -0.03, "spin–orbit": -0.23}, "dissociation_energy_of_PtS⁻_into_these_in_ωB97M-V_eV": 3.7}, {"ion pair": "e⁻ + PtS → Pt⁺ + S⁻ + e⁻", "eV": {"ωB97M-V": 10.24, "PBE0-D3(BJ)": 10.94, "r²SCAN-D4": 11.56, "B2GP-PLYP-D3(BJ)": 11.04, "CCSD(T)": 10.83}, "agreement": "They agree on its sign, and span 1.32 eV (13% of ωB97M-V's).", "of_which_eV": {"zero-point": -0.03, "spin–orbit": -0.34}}]}], "notes": ["In ωB97M-V the lowest dissociative ionisation here is e⁻ + PtS → Pt⁺ + S + 2 e⁻, at 12.37 eV. It's the lowest in the other methods too.", "In ωB97M-V the lowest dissociative attachment here is e⁻ + PtS → Pt + S⁻, at 1.57 eV. Another is lower in CCSD(T)."]}, "structures": [{"species": "PtS", "spin": "triplet", "⟨S²⟩_in_ωB97M-V": 2.02, "spins_relaxed": ["singlet", "triplet", "quintet"], "electronic_energies_of_other_low_spins_over_this_one_eV": {"singlet": {"ωB97M-V": 0.26, "PBE0-D3(BJ)": 0.24, "r²SCAN-D4": 0.23, "B2GP-PLYP-D3(BJ)": 0.24, "note": "This is a mixture of spins (⟨S²⟩ is 1.01 in ωB97M-V), so the pure singlet's gap may differ much. It's probably about twice as large."}}, "starts_relaxed": {"by the learned potential": 30, "by DFT": 9}, "in_ωB97X-D3(BJ)": {"parts": [{"part": "Pt", "count": 1, "Hirshfeld_charge_e": 0.08, "Hirshfeld_spin": 0.86}, {"part": "S", "count": 1, "distances_Å": {"Pt–S": 2.042}, "Hirshfeld_charge_e": -0.08, "Hirshfeld_spin": 1.14}], "zero_point_energy_eV": 0.033, "harmonic_wavenumbers_cm⁻¹": "540", "atoms_Å": "Pt 0.000 0.000 0.000; S 0.198 0.514 1.966"}}, {"species": "PtS⁺", "spin": "quartet", "⟨S²⟩_in_ωB97M-V": 3.76, "spins_relaxed": ["doublet", "quartet"], "electronic_energies_of_other_low_spins_over_this_one_eV": {"doublet": {"ωB97M-V": 0.18, "PBE0-D3(BJ)": 0.16, "r²SCAN-D4": 0.07, "B2GP-PLYP-D3(BJ)": 0.17, "note": "This is a mixture of spins (⟨S²⟩ is 1.76 in ωB97M-V), so the pure doublet's gap may differ much."}}, "starts_relaxed": {"by DFT": 8}, "in_ωB97X-D3(BJ)": {"parts": [{"part": "Pt", "count": 1, "Hirshfeld_charge_e": 0.69, "Hirshfeld_spin": 1.39}, {"part": "S", "count": 1, "distances_Å": {"Pt–S": 2.079}, "Hirshfeld_charge_e": 0.31, "Hirshfeld_spin": 1.61}], "zero_point_energy_eV": 0.03, "harmonic_wavenumbers_cm⁻¹": "480", "atoms_Å": "Pt 0.000 0.000 0.000; S 0.118 0.525 2.009"}}, {"species": "PtS⁻", "spin": "doublet", "⟨S²⟩_in_ωB97M-V": 0.76, "spins_relaxed": ["doublet", "quartet"], "starts_relaxed": {"by DFT": 8}, "in_ωB97X-D3(BJ)": {"parts": [{"part": "Pt", "count": 1, "Hirshfeld_charge_e": -0.44, "Hirshfeld_spin": 0.48}, {"part": "S", "count": 1, "distances_Å": {"Pt–S": 2.098}, "Hirshfeld_charge_e": -0.56, "Hirshfeld_spin": 0.52}], "zero_point_energy_eV": 0.03, "harmonic_wavenumbers_cm⁻¹": "484", "atoms_Å": "Pt 0.000 0.000 0.000; S 0.162 0.576 2.011"}}], "notes_on_the_results": {"doubts": ["ωB97M-V is 0.59 eV from CCSD(T) for e⁻ + PtS → Pt⁺ + S⁻ + e⁻ (and over 0.35 eV for 2 more thresholds), so the main value is unsure.", "CCSD(T) is unsure, since its triples move it by 0.66 eV for e⁻ + PtS → Pt⁺ + S + 2 e⁻.", "The spin–orbit shift, which is only rough for a transition metal's ions, is 0.34 eV for e⁻ + PtS → Pt⁺ + S⁻ + e⁻ (and over 0.1 eV for the anion's vertical detachment energy, the adiabatic electron affinity, the vertical electron affinity and 5 more thresholds).", "The singlet of Pt lies too close to its triplet to be sure of its spin."]}, "run_times": ["search over shapes, conformers and spins, with the learned potential OrbMol-v2 (2 atoms): 14 s on 4 vCPUs (AMD EPYC).", "ωB97X-D3(BJ) relaxations of a neutral species, with its vibrations, and its single points in four functionals and with spin–orbit coupling, and its ions at that structure, its Hartree–Fock orbitals and its dipole in small fields, in PySCF, 3 runs (1 to 2 atoms): 23 to 345 s each on 4 vCPUs (AMD EPYC, Intel Xeon).", "CCSD(T) in a quadruple-zeta basis, in PySCF, 3 runs (2 atoms): 84 to 262 s each on 8 vCPUs (AMD EPYC).", "ωB97X-D3(BJ) relaxations of a cation, with its vibrations, and its single points in four functionals and with spin–orbit coupling, in PySCF, 3 runs (1 to 2 atoms): 10 to 153 s each on 4 vCPUs (AMD EPYC).", "ωB97X-D3(BJ) relaxations of an anion, with its vibrations, and its single points in four functionals and with spin–orbit coupling, in PySCF, 3 runs (1 to 2 atoms): 16 to 224 s each on 4 vCPUs (AMD EPYC).", "CCSD(T) in a quadruple-zeta basis, in PySCF, 6 runs (1 atoms): 6 to 94 s each on 4 vCPUs (AMD EPYC)."]}